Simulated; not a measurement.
{"formula": "Ca3Zn7Ga4", "space_group": "C2/m", "property": "optical response and colour of a metal", "method": {"name": "r²SCAN", "program": "dft", "known_error": "In our tests on 21 metals, its reflectance near 633 nm missed the measured one by 4 percentage points in the median, but by 19 to 28 in copper, TiN and AuAl₂, and in an earlier test by 38 in VN."}, "notes": ["The spectrum is that of independent particles, without local fields or spin–orbit coupling. The free electrons' damping isn't calculated, but taken as 0.1 eV. The transitions between bands are smeared by 0.1 eV, and their lifetimes, which would smooth peaks and dips, are left out.", "A reflectance is a flat surface's at normal incidence, and the colour is that of its mirror reflection in daylight. They and ε are means over polarisations. The film is free-standing and has that mean ε, and the sunlight is AM1.5G. The sphere is far smaller than the wavelength, and a value for a range is a mean over photon energy.", "The lowest plasmon is taken as the first energy at which ε₁ rises through zero with an ε₂ under 2, or under 5 if that zero is sharp. The strongest peak of energy loss can lie far higher. Over 8 eV ε₁ often grazes zero, so the plasmon can be many eV wide, and another zero could have counted. Its energy hasn't been tested against measurement."], "structure": {"cell": {"a": 15.812, "b": 4.261, "c": 9.548, "beta": 127.07}, "sites": [["Ca", "2a", 0, 0, 0], ["Ca", "4i", 0.2996, 0, 0.2997], ["Zn", "2c", 0, 0, 0.5], ["Zn", "4i", 0.1355, 0, 0.8577], ["Zn", "4i", 0.3382, 0, 0.6989], ["Zn", "4i", 0.4985, 0, 0.3045], ["Ga", "4i", 0.1345, 0, 0.4149], ["Ga", "4i", 0.3369, 0, 0.9732]], "relaxed_in": "r²SCAN", "starting_structure": "a calculated one from the Alexandria database"}, "values": {"unscreened_plasma_energy_of_free_electrons_eV": 4.66, "least_unscreened_plasma_energy_over_polarisations_eV": 4.22, "polarisation_of_plasmon_and_onset": "in the direction in which the crystal conducts best", "lowest_plasmon_eV": 12.74, "interband_onset_eV": null, "reflectance_percent": {"450 nm": 59, "550 nm": 65, "633 nm": 67, "650 nm": 67}, "permittivity_at_633_nm": {"ε1": -11, "ε2": 25}, "interband_ε2": {"0.5 eV": 53, "0.75 eV": 46, "1 eV": 42, "1.25 eV": 41, "1.5 eV": 38, "2 eV": 24, "3 eV": 14, "5 eV": 5.4}, "plasmonic_quality_−ε1/ε2_at_633_nm": 0.44, "colour_CIELAB": {"L*": 85, "a*": -1, "b*": 5, "C*": 5}, "sunlight_absorbed_by_an_opaque_piece_percent": 34, "daylight_through_a_10_nm_film_percent": 19, "width_of_hyperbolic_range_eV": 0.0, "absorption_of_a_small_sphere_in_water_um2_per_um3": {"400 to 700 nm": 14, "700 to 1350 nm": 3.7}, "mean_interband_ε2_from_800_to_2500_nm": 43}, "ground_state": {"method": "r²SCAN", "program": "dft", "energy_above_hull_meV_per_atom": 30, "magnetic_order": "none"}, "notes_on_the_results": {"notes": ["The free electrons' plasma energy is 4.66 eV (5.2 along b, 4.5 along c and 4.2 perpendicular to the bc plane). The plasmon is given for light polarised in the direction in which the crystal conducts best. With the transitions between bands, the lowest plasmon lies at 12.74 eV, where that polarisation's ε₁ rises through zero and ε₂, with the free electrons' part, is 0.44.", "For light polarised in the direction in which the crystal conducts best, the ε₂ of the transitions between bands is already over 1 at 0.3 eV, the lowest energy that is looked at, so no onset is given. A clear window, in which it stays under 1 just above the plasmon, is looked for only where the plasmon lies under 5 eV.", "At 633 nm, depending on the polarisation, the reflectance runs from 65 to 69%, a contrast of 4 points.", "The absorption of a small sphere of it in water has no strong, clear peak between 0.5 and 5 eV, but rises to 96 μm² per μm³ by 5 eV. The sphere's plasmon needs ε₁ near −3.5 and a small ε₂.", "From 0.64 eV to 1.18 eV, ε₁ is negative for one polarisation and positive for another. But to count as hyperbolic it has to be larger in size than ε₂ in both, and no such range is 0.05 eV wide. Within that stretch it comes nearest at 0.76 eV, where ε is −27 + 47i along b and 8.9 + 56i nearly perpendicular to the bc plane."]}, "run_times": {"this_property": ["r²SCAN single point with independent-particle optics (14 atoms, 240 k-points, 120-point k-mesh for the optics, 175 bands, k·p interpolation between the k-points): 76 s on 16 vCPUs (AMD EPYC)."]}}